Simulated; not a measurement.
{"formula": "BiInS3", "space_group": "Pnma", "property": "effective masses", "method": {"name": "r²SCAN+rVV10 without spin–orbit coupling or phonons, as the bare bands' conductivity masses, averaged over each edge's carriers at 300 K", "program": "The DFT code and BoltzTraP2 26.3.1", "known_error": "Without spin–orbit coupling, masses in compounds of Tl, Pb, Bi, Po or At can be far off, and in our tests on two lead chalcogenides were about four times the measured ones or more."}, "notes": ["A carrier's mass is the harmonic mean over directions.", "The distance to the next band is the least at one k-point, among the states within 0.1 eV of the edge.", "Spin–orbit coupling on its heavy atoms can change the masses markedly.", "Coordinates of k are in the reciprocal axes of the conventional cell.", "The remaining notes are on the crystal's structure and ground state.", "Without spin–orbit coupling, the gap in r²SCAN+rVV10 of a compound of Pb, Bi or Po can be far wider than the real one, as it is in PbTe and Bi₂Te₃.", "With spin–orbit coupling a gap in r²SCAN+rVV10 is usually too narrow, so it needn't be nearer the real one than the gap without."], "caution": "The crystal's structure or ground state is in some doubt; see the notes after the results.", "structure": {"cell": {"a": 9.333, "b": 3.903, "c": 13.11}, "sites": [["Bi", "4c", 0.0166, 0.25, 0.155], ["In", "4c", 0.1571, 0.25, 0.5428], ["S", "4c", 0.1605, 0.25, 0.9776], ["S", "4c", 0.3053, 0.25, 0.7095], ["S", "4c", 0.4965, 0.25, 0.1153]], "relaxed_in": "r²SCAN+rVV10", "starting_structure": "a calculated one from the Alexandria database"}, "values": {"electron_mass_mₑ": 0.41, "electron_masses_by_direction_mₑ": {"along b": 0.25, "along c": 0.41, "along a": 1.2}, "electron_density_of_states_mass_mₑ": 0.47, "effective_density_of_conduction_states_at_300_K_per_cm3": 8.2e+18, "conduction_bottom_at": "Γ", "distance_to_the_next_conduction_band_eV": 0.52, "hole_mass_mₑ": 1.4, "hole_masses_by_direction_mₑ": {"along c": 1.2, "along b": 1.2, "along a": 2.3}, "hole_density_of_states_mass_mₑ": 3.7, "effective_density_of_valence_states_at_300_K_per_cm3": 1.8e+20, "valence_top_at": "near k = (0.11, 0.19, 0)", "distance_to_the_next_valence_band_eV": 0.0}, "ground_state": {"method": "r²SCAN+rVV10", "program": "dft", "energy_above_hull_meV_per_atom": 0, "magnetic_order": "none"}, "notes_on_the_results": {"notes": ["The remaining notes are on the crystal's structure and ground state.", "Learned potentials relaxed some other structures of this formula and put them higher, and DFT didn't calculate them, so one may still be lower."]}, "run_times": {"this_property": ["r²SCAN+rVV10 single point with band energies, 6 runs (20 atoms, 20 k-points): from 10 s (bands at 36 k-points) to 31 s (bands at 320 k-points) on 16 vCPUs, summing to 2.2 min.", "r²SCAN+rVV10 single point with band energies (20 atoms, 20 k-points, bands at 1 k-point): 12 s on 4 vCPUs (AMD EPYC).", "BoltzTraP2, band interpolation and Boltzmann transport (20 atoms, 10 bands, 701 irreducible k-points): 20 s on 4 vCPUs (AMD EPYC).", "Together these used 37 vCPU-minutes."]}}